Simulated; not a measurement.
{"formula": "NiPt8Al2", "space_group": "C2/m", "property": "magnetic ground state among collinear orders", "method": {"name": "r²SCAN", "program": "dft", "known_error": "On metals of V to Ni other than oxides and halides in our tests, it told rightly whether a magnet has a net moment or is an antiferromagnet in 82 of 96, made strong magnets' net moments 14% too large on average, and gave moments to 13 of 22 that have no magnetic order. Its competing phases and elements may have used any of our builds. Put on one zero, their energies agreed within 0.13 meV per atom in nine of ten, but about one magnetic run in fifty ended in another state."}, "notes": ["The moments are spins alone, and a site's is that within a sphere whose radius is about 0.4 of its atom's shortest bond.", "A label such as Pt2 counts that element's sites, in the structure's order.", "The values with spin–orbit coupling rest on a further run, with no atom moved and the spins started along c. All the others leave it out.", "Moments that are too large can reverse the polarisation's sign, as they do in iron.", "In our tests r²SCAN made most magnetic metals' net moments too large, a few by over half. A weak moment can be several times too large, and even a large one may not be real."], "caution": "Some of these results are doubtful; see the notes after them.", "values": {"magnetic_order": "ferromagnetic", "kind_of_order_is_decided_in_this_method": true, "net_moment_μB_per_formula_unit": 1.16, "magnetisation_T": 0.084, "site_moments_μB": {"Ni": 0.88, "Pt2": 0.07, "Pt4": 0.08}, "spin_polarisation_at_fermi_level_percent": -4, "with_spin_orbit": {"sizes_of_spin_moments_μB": {"Ni": 0.84}, "net_spin_moment_μB_per_formula_unit": 1.05}, "without_it_on_the_same_k_points": {"sizes_of_spin_moments_μB": {"Ni": 0.87}, "net_spin_moment_μB_per_formula_unit": 1.1}, "list_of_orders": [{"order": "parallel spins", "energy_meV_per_magnetic_atom": 0}, {"order": "spins opposed in none of the Ni–Ni pairs at 3.95 Å, all at 6.18 Å and none at 7.18 Å", "energy_meV_per_magnetic_atom": 6.4}, {"order": "spins opposed in none of the Ni–Ni pairs at 3.95 Å, none at 6.18 Å and half at 7.18 Å", "energy_meV_per_magnetic_atom": 9.3}, {"order": "spins opposed in none of the Ni–Ni pairs at 3.95 Å, none at 6.18 Å and all at 7.18 Å", "energy_meV_per_magnetic_atom": 16.4}, {"order": "spins opposed in all of the Ni–Ni pairs at 3.95 Å, none at 6.18 Å and half at 7.18 Å", "energy_meV_per_magnetic_atom": 33}]}, "structure": {"cell": {"a": 13.792, "b": 3.952, "c": 6.177, "beta": 107.17}, "sites": [["Ni", "2a", 0, 0, 0], ["Pt", "4i", 0.0994, 0, 0.4617], ["Pt", "4i", 0.1758, 0, 0.9293], ["Pt", "4i", 0.3508, 0, 0.786], ["Pt", "4i", 0.4553, 0, 0.2681], ["Al", "4i", 0.2782, 0, 0.3466]], "relaxed_in": "r²SCAN", "starting_structure": "a calculated one from the Alexandria database"}, "ground_state": {"method": "r²SCAN", "program": "dft", "energy_above_hull_meV_per_atom": 81}, "notes_on_the_results": {"notes": ["By their coarse meshes of k-points, the list's energies can be several meV off.", "The polarisation is averaged over about 0.1 eV, and is negative since it favours the minority spin.", "This is the lowest state found from eight collinear starts. The list's distances and energies, per Ni, are from rougher runs with fewer k-points, on the structure relaxed from parallel spins. With the full k-points, and relaxed only where that promised a gain, the best other state lies 8.8 meV per Ni higher. The list leaves out further states, from +16.5 up."]}}